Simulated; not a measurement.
{"formula": "ZrRhPdSn", "space_group": "F-43m", "property": "Bader charges", "method": {"name": "r²SCAN, with Bader's analysis of the density", "program": "our DFT code", "known_error": "In our tests on over 100 crystals, our DFT code's and VASP's mean charges of an element differed by 0.01 e in the median, and by about 0.3 e at most, in perchlorates, where our DFT code's match a calculation with all the electrons."}, "notes": ["A Bader charge is not an oxidation state: in a salt it's usually smaller, and in an alloy it also counts how the atoms share the space.", "Our own script averages the atoms' charges, and gives any maximum of the density on a bond between two like atoms of a non-metal or metalloid to those atoms.", "Electrons between the atoms, as in an electride, count as an atom's unless the density has a maximum there.", "The values leave out spin–orbit coupling."], "values": {"mean_charges_e": {"Zr": 1.7, "Rh": -1.11, "Pd": -0.81, "Sn": 0.22}, "mean_basin_volumes_Å3": {"Zr": 13.2, "Rh": 19.9, "Pd": 18.5, "Sn": 18.4}}, "structure": {"cell": {"a": 6.541}, "sites": [["Zr", "4a", 0, 0, 0], ["Rh", "4c", 0.25, 0.25, 0.25], ["Pd", "4d", 0.75, 0.75, 0.75], ["Sn", "4b", 0.5, 0.5, 0.5]], "relaxed_in": "r²SCAN", "starting_structure": "a calculated one from the Alexandria database"}, "ground_state": {"method": "r²SCAN", "program": "our DFT code", "energy_above_hull_meV_per_atom": 68, "magnetic_order": "none"}, "run_times": {"this_property": ["Our DFT code, r²SCAN single point with Bader charges (4 atoms, 15×15×15 k-mesh): 15 s on 4 vCPUs (AMD EPYC)."]}}